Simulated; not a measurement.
{"formula": "Rb3PS4", "space_group": "Pnma", "property": "Bader charges", "method": {"name": "r²SCAN+rVV10, with Bader's analysis of the density", "program": "our DFT code", "known_error": "In our tests on over 100 crystals, our DFT code's and VASP's mean charges of an element differed by 0.01 e in the median, and by about 0.3 e at most, in perchlorates, where our DFT code's match a calculation with all the electrons."}, "notes": ["A Bader charge is not an oxidation state: in a salt it's usually smaller, and in an alloy it also counts how the atoms share the space.", "Our own script averages the atoms' charges, and gives any maximum of the density on a bond between two like atoms of a non-metal or metalloid to those atoms.", "The remaining notes are on the crystal's structure and ground state.", "The gap in r²SCAN+rVV10 is typically 20 to 30% too narrow, by our tests."], "caution": "The crystal's structure or ground state is in some doubt; see the notes after the results.", "structure": {"cell": {"a": 9.243, "b": 10.911, "c": 9.225}, "sites": [["Rb", "4c", 0.1547, 0.25, 0.0912], ["Rb", "8d", 0.0401, 0.5401, 0.2949], ["P", "4c", 0.223, 0.25, 0.5207], ["S", "4c", 0.0184, 0.25, 0.4318], ["S", "4c", 0.2096, 0.25, 0.7422], ["S", "8d", 0.1709, 0.5948, 0.9551]], "relaxed_in": "r²SCAN+rVV10", "starting_structure": "a measured one from the Crystallography Open Database"}, "values": {"mean_charges_e": {"Rb": 0.82, "P": 1.59, "S": -1.01}, "mean_basin_volumes_Å3": {"Rb": 28.0, "P": 10.2, "S": 34.6}}, "ground_state": {"method": "r²SCAN+rVV10", "program": "our DFT code", "energy_above_hull_meV_per_atom": 0, "magnetic_order": "none"}, "notes_on_the_results": {"notes": ["The remaining notes are on the crystal's structure and ground state.", "Learned potentials relaxed some other structures of this formula and put them higher, and DFT didn't calculate them, so one may still be lower."]}, "run_times": {"this_property": ["Our DFT code, r²SCAN+rVV10 single point with Bader charges (32 atoms, 54 k-points): 25 s on 16 vCPUs (AMD EPYC)."]}}